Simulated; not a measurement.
{"formula": "KTl2InBr6", "space_group": "R-3", "property": "relaxed structure and formation energy", "method": {"name": "r²SCAN+rVV10", "program": "our DFT code"}, "notes": ["The values with spin–orbit coupling rest on a further run, with no atom moved. All the others leave it out. In our tests on six compounds, our DFT code and VASP differed by 0.01 eV per atom on average in the coupling's effect on the formation energy.", "The hull is built from a list of measured and predicted phases of these elements, in the same method. Most of those were relaxed by a learned potential and then loosely by DFT, which in a few left the potential's cell as it was.", "Without spin–orbit coupling, which lowers free atoms of Tl, Pb, Bi and Po, the cohesive energy is too high.", "The formation energy is relative to bcc K, hcp Tl, fcc In and solid Br₂.", "Our list of phases has no other structure of this formula, so none was compared.", "Without spin–orbit coupling, the gap in r²SCAN+rVV10 of a halide of Tl or Pb is typically about 10% too narrow."], "structure": {"cell": {"a": 8.258, "c": 17.647}, "sites": [["K", "3a", 0, 0, 0], ["Tl", "6c", 0, 0, 0.2664], ["In", "3b", 0, 0, 0.5], ["Br", "18f", 0.0435, 0.284, 0.5877]], "relaxed_in": "r²SCAN+rVV10", "before_relaxation": {"source": "a calculated one from the Alexandria database", "space_group": "R3", "cell": {"a": 8.102, "c": 20.276}, "sites": [["K", "3a", 0, 0, 0], ["Tl", "3a", 0, 0, 0.2091], ["Tl", "3a", 0, 0, 0.7179], ["In", "3a", 0, 0, 0.5081], ["Br", "9b", 0.0306, 0.748, 0.5908], ["Br", "9b", 0.083, 0.3639, 0.1013]]}}, "values": {"formation_energy_eV_per_atom": -1.167, "energy_above_hull_meV_per_atom": 32, "cohesive_energy_eV_per_atom": 2.88, "band_gap_eV": 3.12, "gap_is_direct": false, "least_direct_gap_eV": 3.27, "density_g_per_cm3": 4.98, "volume_Å3_per_atom": 34.74, "magnetic_order": "none", "formation_energy_with_spin_orbit_eV_per_atom": -1.129, "band_gap_with_spin_orbit_eV": 3.09, "least_direct_gap_with_spin_orbit_eV": 3.22, "dimensions_of_bonding": 3, "is_polar": false, "nearest_neighbours_Å": {"In–Br": 2.68, "K–Br": 3.18, "Tl–Br": 3.34}, "neighbours": {"K": "6 Br at 3.18 Å [KBr₆ octahedron, angles 78 to 102°]", "Tl": "6 Br (3 at 3.34 and 3 at 3.38 Å)", "In": "6 Br at 2.68 Å [InBr₆ octahedron]", "Br": "1 In at 2.68 Å, 1 K at 3.18 Å and 2 Tl at 3.34 and 3.38 Å"}, "lowest_mixture_of_other_formulas": [{"formula": "Tl3InBr6", "space_group": "P4_2/m", "share_of_atoms": 0.667, "formation_energy_eV_per_atom": -0.996, "structure_is_by_analogy": true}, {"formula": "K3InBr6", "space_group": "P2_1/c", "share_of_atoms": 0.333, "formation_energy_eV_per_atom": -1.605, "structure_is_from": "Alexandria"}], "energy_above_that_mixture_meV_per_atom": 32}, "notes_on_the_results": {"notes": ["DFT reaches this structure both by itself and after a learned potential has taken the relaxation's first steps. No distortion of lower symmetry was looked for, except any that an order of spins or orbitals brings, so the crystal may be unstable against one.", "The crystal's relaxation began in space group R3 with 10 atoms in the primitive cell, and ended within 0.03 Å of the higher symmetry of space group R-3.", "Through its 6 Br, Tl shares a face with 1 In, edges with 3 Tl, and corners with 3 In. Through its 6 Br, In shares faces with 2 Tl, and corners with 6 Tl. That count leaves out K.", "No moments survive from a start with parallel spins.", "The band gap is indirect, from the zone-boundary point k = (0, 0, 1.5) to Γ. The least direct gap lies at Γ. Here k is in the reciprocal axes of the conventional cell."], "on_the_method": {"known_error": "On compounds with a large volume per atom in our tests, it missed measured formation enthalpies by 0.06 eV per atom and volumes by 1.7% on average. Its competing phases and elements may have used any of our builds. Put on one zero, their energies agreed within 0.13 meV per atom in nine of ten, but about one magnetic run in fifty ended in another state."}}, "run_times": {"relaxation_and_ground_state": ["The learned potential PET-MAD, first guess at the structure, which DFT may not use (10 atoms): 12 s on 4 vCPUs (Intel Xeon).", "Our DFT code, r²SCAN+rVV10 single point, 3 runs (10 atoms, 3×3×3 k-mesh): from 8 s to 19 s (spin-polarised) on 4 vCPUs (Intel Xeon), summing to 45 s.", "Our DFT code, r²SCAN+rVV10 relaxation, 4 runs (10 atoms): from 13 s (3×3×3 k-mesh, 2 steps) to 38 s (3×3×3 k-mesh, 10 steps) on 4 vCPUs (Intel Xeon), summing to 91 s.", "Our DFT code, r²SCAN+rVV10 relaxation (10 atoms, 5×5×5 k-mesh, 2 steps): 9 s on 16 vCPUs (Intel Xeon).", "Our DFT code, r²SCAN+rVV10 single point with band energies (10 atoms, 3×3×3 k-mesh, bands at 47 k-points): 11 s on 16 vCPUs (Intel Xeon).", "Our DFT code, r²SCAN+rVV10 single point with band energies (10 atoms, 3×3×3 k-mesh, bands at 6 k-points): 11 s on 4 vCPUs (Intel Xeon).", "Our DFT code, r²SCAN+rVV10+SOC single point with band energies (10 atoms, 3×3×3 k-mesh, bands at 10 k-points): 10 s on 16 vCPUs (Intel Xeon).", "Together these used 19 vCPU-minutes."]}}